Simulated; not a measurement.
{"formula": "Hg2TaV2S6", "space_group": "P-1", "property": "Bader charges", "method": {"name": "r²SCAN+rVV10, with Bader's analysis of the density", "program": "our DFT code", "known_error": "In our tests on over 100 crystals, our DFT code's and VASP's mean charges of an element differed by 0.01 e in the median, and by about 0.3 e at most, in perchlorates, where our DFT code's match a calculation with all the electrons."}, "notes": ["A Bader charge is not an oxidation state: in a salt it's usually smaller, and in an alloy it also counts how the atoms share the space.", "Our own script averages the atoms' charges, and gives any maximum of the density on a bond between two like atoms of a non-metal or metalloid to those atoms.", "Electrons between the atoms, as in an electride, count as an atom's unless the density has a maximum there.", "The values leave out spin–orbit coupling.", "The remaining notes are on the crystal's structure and ground state.", "Without a U, r²SCAN+rVV10 can turn an insulating sulfide or selenide with moments into a metal, as r²SCAN did GaV₄S₈ in our tests, though most such metals had no gap in HSE06 either.", "r²SCAN+rVV10 can give a metal moments that are too large, or that the real one lacks, and can choose the wrong order."], "caution": "The crystal's structure or ground state is in some doubt; see the notes after the results.", "structure": {"cell": {"a": 5.753, "b": 5.816, "c": 8.891, "alpha": 101.33, "beta": 93.23, "gamma": 119.25}, "sites": [["Hg", "2i", 0.2533, 0.0053, 0.5038], ["Ta", "1a", 0, 0, 0], ["V", "2i", 0.3514, 0.6559, 0.0006], ["S", "2i", 0.0511, 0.7311, 0.1606], ["S", "2i", 0.2899, 0.9239, 0.8357], ["S", "2i", 0.3899, 0.4154, 0.176]], "relaxed_in": "r²SCAN+rVV10", "starting_structure": "a calculated one from the Alexandria database"}, "values": {"mean_charges_e": {"Hg": 0.21, "Ta": 2.13, "V": 1.52, "S": -0.93}, "mean_basin_volumes_Å3": {"Hg": 33.9, "Ta": 11.7, "V": 9.0, "S": 24.5}}, "ground_state": {"method": "r²SCAN+rVV10", "program": "our DFT code", "energy_above_hull_meV_per_atom": 74, "magnetic_order": "ferromagnetic", "kind_of_order_is_decided_in_this_method": false}, "notes_on_the_results": {"notes": ["The basins leave out 2% of the cell, where the density is under 0.001 electrons per bohr³.", "The remaining notes are on the crystal's structure and ground state.", "The crystal's relaxation began in space group C2/m with 11 atoms in the primitive cell, and didn't keep that symmetry.", "The magnetic order is undecided, since the lowest states are too close to rank with confidence."]}, "run_times": {"this_property": ["Our DFT code, r²SCAN+rVV10 single point with Bader charges (22 atoms, 210 k-points, spin-polarised): 4.2 min on 16 vCPUs (Intel Xeon)."]}}